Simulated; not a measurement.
{"formula": "BaIr2O6", "space_group": "P-31m", "property": "band gap", "method": {"name": "HSE06, without phonons or spin–orbit coupling", "program": "dft", "known_error": "In our one test on a magnet of a 4d or 5d metal HSE06's gap was about 2 eV wider than the measured one, and in 44 magnetic insulators of 3d metals it missed by 0.7 eV on average."}, "notes": ["Whether the gap is direct is judged in the zone of the magnetic cell, which is twice as large as the crystal's primitive cell and folds its bands.", "HSE06 with spin–orbit coupling isn't set up here for magnets.", "Spin–orbit coupling, which is left out, may change this gap.", "An atomic sphere holds only a third to three quarters of a 4d or 5d ion's spin.", "The remaining notes are on the crystal's structure and ground state.", "Without a U, r²SCAN can turn an insulating oxide or halide with moments into a metal.", "r²SCAN can give a metal moments that are too large, or that the real one lacks, and can choose the wrong order."], "caution": "Some of these results are doubtful; see the notes after them.", "structure": {"cell": {"a": 5.315, "c": 5.557}, "sites": [["Ba", "1a", 0, 0, 0], ["Ir", "2d", "1/3", "2/3", 0.5], ["O", "6k", 0.3948, 0, 0.3066]], "relaxed_in": "r²SCAN", "starting_structure": "a calculated one from the Open Quantum Materials Database"}, "values": {"band_gap_eV": 1.38, "gap_type": "direct", "least_direct_gap_eV": 1.38, "band_gap_with_spin_orbit_eV": null, "sizes_of_the_largest_moments_within_atomic_spheres_μB": {"Ir": 0.72}}, "ground_state": {"method": "r²SCAN", "program": "dft", "energy_above_hull_meV_per_atom": 20, "band_gap_eV": 0.0, "band_gap_with_spin_orbit_eV": 0.0, "magnetic_order": "antiferromagnetic"}, "notes_on_the_results": {"notes": ["HSE06 can hold up moments and open a false gap in a compound of a 4d or 5d metal that is really a metal, as many ruthenates and molybdates are.", "The structure was relaxed as a metal's, since r²SCAN leaves it no gap.", "The remaining notes are on the crystal's structure and ground state.", "Spin–orbit coupling takes the ground state's density of states at the Fermi level from 0.10 to 0.03 per eV per atom.", "The moments vanish in a run with spin–orbit coupling, so the magnetic order that is given may exist only without it."]}, "run_times": {"this_property": ["HSE06 single point with band energies, 2 runs (18 atoms, 75 k-points, spin-polarised): 8.7 min (bands at 2 k-points) and 12 min (bands at 3 k-points) on 16 vCPUs."]}}